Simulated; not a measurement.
{"formula": "Mg3N2", "space_group": "R-3c", "property": "infrared spectrum", "method": {"name": "r²SCAN, from the harmonic vibrations at Γ and the Born charges", "program": "dft", "known_error": "In our tests of r²SCAN on 200 measured infrared and Raman lines of 41 crystals, half of the frequencies were within 1.6% and nine in ten within 7%, soft ones worst, but no intensity was compared with a measurement."}, "notes": ["By symmetry, the optical modes are 2A1g + 5Eg, seen in Raman spectra alone; 2A2u + 4Eu, seen in infrared spectra alone; and 2A1u + 3A2g, seen in neither.", "Only a few kinds of bond are examined in naming a mode's motion, so it may also stretch others.", "The lines are at their harmonic, transverse frequencies. Stability away from Γ wasn't calculated. Intensities are areas, averaged over directions and for a mole of the formula as it's written. A relative one has the largest as 100, and is null where symmetry forbids the line. Brackets give the direction of the field that is absorbed. Only the main shares of the kinetic energy are given.", "The remaining notes are on the crystal's structure and ground state.", "The gap in r²SCAN is typically 20 to 30% too narrow, by our tests."], "caution": "Some of these results are doubtful; see the notes after them.", "structure": {"cell": {"a": 5.386, "c": 14.277}, "sites": [["Mg", "18e", 0.2988, 0, 0.25], ["N", "12c", 0, 0, 0.1449]], "relaxed_in": "r²SCAN", "starting_structure": "a calculated one from the Alexandria database"}, "values": {"infrared_active_lines": 6, "strongest_line_cm-1": 477, "its_intensity_km_per_mol": 1408, "total_intensity_km_per_mol": 4310, "highest_polar_longitudinal_frequency_cm-1": 684, "lines": [{"frequency_cm-1": 229, "symmetry": "Eg", "relative_intensity": null, "raman_active": true, "kinetic_energy": "Mg 100%"}, {"frequency_cm-1": 259, "symmetry": "A2u (∥ c)", "relative_intensity": 18, "raman_active": false, "kinetic_energy": "Mg 87%"}, {"frequency_cm-1": 272, "symmetry": "Eu (⊥ c)", "relative_intensity": 5, "raman_active": false, "kinetic_energy": "Mg 94%"}, {"frequency_cm-1": 281, "symmetry": "Eg", "relative_intensity": null, "raman_active": true, "kinetic_energy": "Mg 98%"}, {"frequency_cm-1": 313, "symmetry": "A2g", "relative_intensity": null, "raman_active": false, "kinetic_energy": "Mg 88%"}, {"frequency_cm-1": 368, "symmetry": "A1g", "relative_intensity": null, "raman_active": true, "kinetic_energy": "Mg 92%"}, {"frequency_cm-1": 369, "symmetry": "A2g", "relative_intensity": null, "raman_active": false, "kinetic_energy": "N 61%, Mg 39%", "motion": "stretches Mg–N"}, {"frequency_cm-1": 381, "symmetry": "Eu (⊥ c)", "relative_intensity": 2, "raman_active": false, "kinetic_energy": "Mg 96%"}, {"frequency_cm-1": 401, "symmetry": "Eg", "relative_intensity": null, "raman_active": true, "kinetic_energy": "Mg 87%"}, {"frequency_cm-1": 427, "symmetry": "A1u", "relative_intensity": null, "raman_active": false, "kinetic_energy": "Mg 94%"}, {"frequency_cm-1": 437, "symmetry": "A2u (∥ c)", "relative_intensity": 90, "raman_active": false, "kinetic_energy": "N 59%, Mg 41%", "motion": "stretches Mg–N"}, {"frequency_cm-1": 477, "symmetry": "Eu (⊥ c)", "relative_intensity": 100, "raman_active": false, "kinetic_energy": "N 85%", "motion": "stretches Mg–N"}, {"frequency_cm-1": 502, "symmetry": "A2g", "relative_intensity": null, "raman_active": false, "kinetic_energy": "Mg 74%, N 26%"}, {"frequency_cm-1": 503, "symmetry": "A1g", "relative_intensity": null, "raman_active": true, "kinetic_energy": "N 92%", "motion": "stretches Mg–N"}, {"frequency_cm-1": 504, "symmetry": "Eu (⊥ c)", "relative_intensity": 92, "raman_active": false, "kinetic_energy": "N 77%, Mg 23%", "motion": "stretches Mg–N"}, {"frequency_cm-1": 539, "symmetry": "A1u", "relative_intensity": null, "raman_active": false, "kinetic_energy": "N 94%"}, {"frequency_cm-1": 548, "symmetry": "Eg", "relative_intensity": null, "raman_active": true, "kinetic_energy": "N 96%", "motion": "stretches Mg–N"}, {"frequency_cm-1": 565, "symmetry": "Eg", "relative_intensity": null, "raman_active": true, "kinetic_energy": "N 88%", "motion": "stretches Mg–N"}]}, "ground_state": {"method": "r²SCAN", "program": "dft", "energy_above_hull_meV_per_atom": 56, "magnetic_order": "none"}, "notes_on_the_results": {"notes": ["The second strongest line, at 504 cm⁻¹, is 92% as strong as the strongest, so a small error could make them change places.", "The Born charges, as means over directions and each element's atoms, are 1.82 for Mg and −2.72 for N.", "The remaining notes are on the crystal's structure and ground state.", "The crystal lies 56 meV per atom above another structure of this formula, one from the Materials Project in space group Ia-3."]}, "run_times": {"this_property": ["r²SCAN DFPT Γ-point phonons, permittivity and Born charges with their ground state (10 atoms, 5×5×5 k-mesh, 7×7×7 k-mesh for the density and further k-points of its own for the field's response): 24 s on 16 vCPUs (AMD EPYC)."]}}